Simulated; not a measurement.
{"formula": "Ag2V4O11", "space_group": "C2/m", "property": "point defect", "of": {"defect": "Cl on O's site", "site": ["O", "4i", 0.1782, 0, 0.0172]}, "method": {"name": "r²SCAN supercell at one k-point, searched from several starting structures in PBEsol, relaxed in VASP, given its energies by single points in our DFT code, corrected for its size, and set against HSE06's band edges", "program": "VASP 6.6.1 for the supercells' structures, with our DFT code for their energies, our DFT code for the band edges and the permittivity, and pydefect 0.10.1 for the correction", "known_error": "Twenty donors' levels were 0.15 eV from measured ones on average, but the seven deeper than 0.1 eV were 0.4 off and the worst 1.4; formation energies were 0.5 eV off for Schottky and Frenkel pairs, nearly all in halides, and a like calculation of neutral oxygen vacancies was 0.8 eV off. All those tests but the oxygen vacancies' had VASP's energies for the supercells, and not our DFT code's. The cells weren't relaxed again in our DFT code, which would usually change the energies only slightly."}, "notes": ["Only the nearest neighbours are listed, so longer bonds may be left out.", "The remaining notes are on the crystal's structure and ground state.", "r²SCAN puts Cu's and Ag's filled d levels too high, so such a compound's gap is typically 0.8 to 1.5 eV too narrow, and can close."], "caution": "Some of these results are doubtful; see the notes after them.", "structure": {"cell": {"a": 15.271, "b": 3.542, "c": 9.449, "beta": 127.24}, "sites": [["Ag", "4i", 0.1172, 0, 0.7261], ["V", "4i", 0.1461, 0, 0.15], ["V", "4i", 0.3663, 0, 0.5776], ["O", "2a", 0, 0, 0], ["O", "4i", 0.1652, 0, 0.4092], ["O", "4i", 0.1782, 0, 0.0172], ["O", "4i", 0.3187, 0, 0.3584], ["O", "4i", 0.3465, 0, 0.7819], ["O", "4i", 0.5005, 0, 0.3119]], "relaxed_in": "r²SCAN", "starting_structure": "a measured one from the Crystallography Open Database"}, "values": {"host_band_gap_eV": 1.9, "stable_charges": [1, 0], "further_charges_may_be_stable": true, "transition_levels": [{"charges": "+1/0", "above_valence_band_eV": 1.87, "below_conduction_band_eV": 0.03, "kind": "shallow donor"}], "formation_energy_with_fermi_level_at_valence_band_top_eV": {"+1": -0.3, "0": 1.57}, "formation_energy_with_fermi_level_in_mid_gap_eV": 0.65, "growth_for_these_energies": {"chemical_potentials_from_elements_at_0_K_eV": {"Cl": -1.28, "O": -1.06}, "in_equilibrium_with": ["elemental Ag", "solid AgV₃O₈ from the Materials Project", "solid AgVO₃ from the Materials Project", "solid AgCl from the Materials Project"]}}, "ground_state": {"method": "r²SCAN", "program": "our DFT code", "energy_above_hull_meV_per_atom": 4, "magnetic_order": "none"}, "notes_on_the_results": {"notes": ["Charges from +1 to −1 were calculated, in a supercell of 102 atoms whose images lie 10.1 Å apart. There, at one mean-value k-point, away from Γ, VASP relaxed twelve defect structures with PBEsol, and then, with r²SCAN, the best at each charge that the defect held. A relaxation stops, often at its first step in the second functional, once it is predicted to gain under 4 meV more in the first or 8 meV in the second, and that gain is counted. One that runs out of steps may have up to 50 meV left. The size correction (after Kumagai and Oba) uses a static permittivity of 10 to 51 by axis. Of three sites it is on the one that is lowest at a charge of +1, by 0.07 and 2.26 eV in PBEsol. Its other charges were started only there, and on another site its levels may differ. Of the six sites that O has, only three were calculated.", "Aligned by the mean electrostatic potential, HSE06's valence-band top lies 0.69 eV below r²SCAN's, and its conduction-band bottom 0.43 eV above r²SCAN's, whose gap is 0.78 eV with the supercell's settings. Unless it is said below, a deep level stays put while those edges move, so its depth changes by that edge's shift.", "The formation energies and levels are from single points in our DFT code with r²SCAN, at the same k-point, on the structures that VASP relaxed: the perfect cell's and the defect's at a charge of +1. The elements' energies are our DFT code's too, as the chemical potentials are. The structures, the spins, the orbitals that decide which states count and the band masses are VASP's. So are r²SCAN's own gap and band edges above.", "The level (+1/0) is shallow: no deeper state of its electron was found by a search that began in PBEsol, and a hydrogen-like model with a calculated band mass of 1.5 free-electron masses binds it by roughly 0.027 eV.", "At a charge of +1, it has 1 V at 2.21 Å and 1 Ag at 2.56 Å, where O had 1 V at 1.60 Å and 1 Ag at 2.31 Å, and lies 0.3 Å off the site.", "By these energies the crystal can't form from O₂ at 1000 K and 1 bar (−1.10 eV for O), so, of the growths that its competing phases allow, the one that needs the least of that gas is taken, whether or not it is the best. These energies put the crystal 4 meV per atom above its competing phases of other formulas, which is within the functional's error, so it is taken as level with them, which narrows the chemical potentials' range or fixes them.", "At a charge of −1 the extra electrons spread widely from each of the search's usual starting structures that settled in PBEsol, whose conduction band lies too low. So three distorted starting structures were relaxed again at a k-point where that band lies 0.12 eV higher. None gave a settled structure with those electrons localised in the gap. A DX centre isn't ruled out.", "With the Fermi level less than 0.30 eV above the valence-band top its energy is below zero, so it would form until it had pushed the Fermi level back. The supercell's shape and volume were held, and the strain around this Cl reaches its images, so the formation energies may be too high or too low."]}, "run_times": {"this_property": ["Our DFT code, r²SCAN single point (17 atoms, 48 k-points): 9 s on 4 vCPUs (AMD EPYC).", "Our DFT code, HSE06 single point with band energies (17 atoms, 81 k-points, bands at 8 k-points): 3.9 min on 16 vCPUs (AMD EPYC).", "Our DFT code, r²SCAN single point with band energies (17 atoms, 108 k-points, bands at 4 k-points): 21 s on 4 vCPUs (AMD EPYC).", "Our DFT code, r²SCAN DFPT Γ-point phonons, permittivity and Born charges with their ground state (17 atoms, 120 k-points, further k-points of its own for the field's response): 73 s on 16 vCPUs (AMD EPYC).", "pydefect, finite-size charge corrections, 11 runs: 3 to 4 s each on 4 vCPUs (AMD EPYC), summing to 35 s.", "Our DFT code, r²SCAN single point, 2 runs (102 atoms, 1 k-point): 44 s (charged cell) and 44 s on 4 vCPUs (Intel Xeon).", "Its runs, timed or not, include those on the perfect crystal, and any on an element, but not those behind its hull of competing phases."]}}